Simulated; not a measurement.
{"molecule": "CoOF2", "what": "The cross section and rate for the ionisation of difluorooxocobalt by electrons, with its polarisability, in the gas", "formula": "CoF2O", "about": "Each species is calculated as one molecule in vacuum, in its lowest form found. Molecules are chosen to fill series, and some have never been made.", "series": ["The ions of MOF2, in the gas", "The ions of Co(O)X2, in the gas", "The ions of CoOFₙ, in the gas"], "method": {"structure": "The lowest form found of the neutral, a quartet, from starts that the learned potential OrbMol-v2 proposed. It was relaxed in ωB97X-D3(BJ), in PySCF.", "cross_section": "The binary-encounter-Bethe (BEB) model of Kim and Rudd (Phys. Rev. A 50, 3954), a formula with no fitted constant, on the binding and kinetic energies of Hartree–Fock orbitals from PySCF 2.15.1. Those are in def2-TZVP. The level with the largest share (56%) of the orbital that ωB97X-D3(BJ)'s ion lacks is moved to ωB97M-V's vertical ionisation energy, as is any that lies above that, and the others keep Hartree–Fock's energies, which are often too deep. The rates depend strongly on those levels, so they're rougher than the peak. It's the total over all the ions that a collision gives, but leaves out excitation followed by autoionisation. Orbitals of like energies are listed together. Atoms beyond Ne have that basis uncontracted, and SBKJC core potentials, after Huo and Kim (Chem. Phys. Lett. 319, 576). Ionisation from those cores is left out.", "on_G₀W₀'s_levels": "The same sum, on ωB97X-D3(BJ)'s orbitals in that basis, with their binding energies from PySCF's G₀W₀ (density-fitted, by analytic continuation), and with no level moved. Each estimates a band of the photoelectron spectrum, without spin–orbit coupling, though beyond about 20 eV a real band often breaks up into satellites. Levels that DFT puts deeper than 40 eV only keep DFT's energies, and are marked so. A level's make-up is Löwdin's, in the free atoms' orbitals. Each spin has levels of its own, which only roughly stand for the ion's multiplets.", "dipole_and_polarisability": "ωB97M-V without its VV10 term, in PySCF, with all electrons in x2c-TZVPPall and diffuse functions. The polarisability is the electronic part alone, from the dipole in small static fields."}, "checks_against_measurements": ["On 1 measured peak cross section of a transition metal's compound, BEB on Hartree–Fock's levels is off by 0.30 Å² (2.0%), but that is too few to judge. BEB on G₀W₀'s levels is off by 9.7%.", "The rates, and the cross sections away from the peak, aren't checked.", "On 23 measured first photoelectron bands of transition metals' compounds (mostly closed shells), G₀W₀ is off by a mean of 0.25 eV (2.6%) and at most 0.7 eV, which passes the limit of 5% that was set beforehand. Their deeper levels aren't checked.", "On 16 measured polarisabilities (of hydrides, halides, three metallocenes and OsO4), ωB97M-V is off by a mean of 0.31 Å³ (3.6%), which passes the limit of 6% that was set beforehand, as do its trends. It had no case like this one, so this counts as unchecked."], "doubts": ["Some of these results are doubtful; see the notes after them."], "vertical_ionisation_energy_eV": {"ωB97M-V": 12.53, "PBE0-D3(BJ)": 12.31, "r²SCAN-D4": 11.98, "B2GP-PLYP-D3(BJ)": 13.37, "CCSD(T)": 12.47}, "Hartree–Fock_orbitals_[binding_eV,kinetic_eV,electrons]": [[13.4, 104.7, 1], [14.3, 113.3, 1], [16.8, 104.1, 2], [16.9, 84.6, 4], [16.9, 116.9, 1, "moved to the ionisation energy"], [17.3, 86.4, 3], [17.8, 89.6, 1], [18.7, 91.5, 3], [18.8, 131.8, 1], [19.1, 80.0, 1], [21.0, 162.2, 1], [23.7, 203.3, 1], [24.6, 217.6, 2], [25.9, 211.0, 1], [35.1, 84.0, 1], [38.9, 88.5, 1], [42.1, 105.8, 4], [82.4, 114.6, 2], [84.7, 114.6, 1], [91.0, 117.0, 2], [93.2, 118.6, 1], [127.3, 60.6, 1], [134.5, 61.6, 1], [563.8, 794.7, 2], [714.8, 1013.4, 4]], "BEB_cross_section_Å²": {"15 eV": 0.0711, "20 eV": 0.618, "30 eV": 2.25, "50 eV": 4.18, "70 eV": 5.08, "100 eV": 5.59, "200 eV": 5.41, "500 eV": 3.78, "1000 eV": 2.47}, "its_peak": {"eV": 128, "Å²": 5.69}, "BEB_rate_coefficient_for_Maxwellian_electrons_m³_per_s": {"kT = 2 eV": {"value": 1.4e-17, "with_the_methods'_highest_and_lowest_ionisation_energies": [1.2e-17, 1.6e-17]}, "kT = 3 eV": {"value": 2.2e-16, "with_the_methods'_highest_and_lowest_ionisation_energies": [2.1e-16, 2.4e-16]}, "kT = 5 eV": {"value": 2.6e-15, "with_the_methods'_highest_and_lowest_ionisation_energies": [2.5e-15, 2.6e-15]}, "kT = 10 eV": {"value": 2.1e-14, "with_the_methods'_highest_and_lowest_ionisation_energies": [2.1e-14, 2.2e-14]}}, "on_G₀W₀'s_levels": {"G₀W₀_levels_[binding_eV,kinetic_eV,electrons,make-up]": [[12.7, 162.7, 1, "61% Co 3d"], [12.9, 143.3, 1, "45% O 2p, 30% F 2p"], [13.2, 96.5, 1, "44% F 2p, 42% O 2p"], [13.5, 129.3, 1, "63% O 2p, 24% Co 3d"], [14.0, 140.7, 1, "42% Co 3d, 26% F 2p"], [14.1, 136.3, 1, "78% F 2p, 21% Co 3d"], [14.2, 105.7, 1, "47% O 2p, 36% Co 3d"], [14.5, 90.6, 1, "84% F 2p"], [14.9, 93.1, 1, "82% F 2p"], [15.3, 86.5, 4, "88% F 2p"], [15.7, 80.6, 2, "77% F 2p, 21% O 2p"], [16.0, 121.2, 1, "47% O 2p, 37% Co 3d"], [16.5, 108.6, 1, "54% F 2p, 34% Co 3d"], [16.9, 151.0, 1, "53% Co 3d, 31% O 2p"], [17.2, 114.8, 1, "65% F 2p, 29% Co 3d"], [17.3, 180.8, 2, "77% Co 3d"], [17.9, 134.0, 1, "50% F 2p, 41% Co 3d"], [18.4, 172.7, 1, "72% Co 3d"], [30.0, 86.5, 1, "87% O 2s"], [31.7, 88.9, 1, "88% O 2s"], [36.3, 107.7, 4, "94% F 2s"], [72.3, 114.2, 3, "99% Co 3p", "DFT's"], [75.8, 115.9, 3, "99% Co 3p", "DFT's"], [110.6, 60.2, 1, "99% Co 3s", "DFT's"], [113.9, 60.8, 1, "99% Co 3s", "DFT's"], [526.1, 793.9, 2, "100% O 1s", "DFT's"], [674.0, 1012.9, 4, "100% F 1s", "DFT's"]], "BEB_cross_section_Å²": {"15 eV": 0.137, "20 eV": 1.23, "30 eV": 3.22, "50 eV": 5.43, "70 eV": 6.4, "100 eV": 6.94, "200 eV": 6.6, "500 eV": 4.57, "1000 eV": 2.98}, "its_peak": {"eV": 122, "Å²": 7.01}, "BEB_rate_coefficient_for_Maxwellian_electrons_m³_per_s": {"kT = 2 eV": 2.9e-17, "kT = 3 eV": 4.2e-16, "kT = 5 eV": 4.3e-15, "kT = 10 eV": 3.1e-14}, "agreement": "Its first level, at 12.71 eV, is 1% above ωB97M-V's vertical ionisation energy. Its peak is 23% above that on Hartree–Fock's levels, and its rate at kT = 3 eV is 90% above theirs."}, "in_ωB97M-V": {"dipole_moment_D": 0.49, "mean_polarisability_Å³": 4.86}, "atoms_in_ωB97X-D3(BJ)_Å": "Co 0.000 0.000 0.000; O -0.390 0.684 -1.348; F -1.370 0.118 1.016; F 1.612 -0.541 -0.181", "notes_on_the_results": {"doubts": ["The double hybrid lies 0.84 eV outside the other functionals' range for the vertical ionisation energy. Either side may be wrong, as where one determinant describes a species badly."]}, "run_times": ["ωB97X-D3(BJ) relaxations of a neutral species, with its vibrations, and its single points in four functionals and with spin–orbit coupling, and its ions at that structure, its Hartree–Fock orbitals and its dipole in small fields, in PySCF (4 atoms): 1,061 s on 4 vCPUs (AMD EPYC).", "ωB97X-D3(BJ) single points of a neutral and its cation, with the neutral's Hartree–Fock orbitals and G0W0 levels, in PySCF (4 atoms): 182 s on 4 vCPUs (Intel Xeon)."]}